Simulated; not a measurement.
{"formula": "CuCo3(PO4)4", "space_group": "Pm", "property": "refractive index and optical absorption", "method": {"name": "r²SCAN+U by independent particles, moved to HSE06's gap, without excitons, local fields, phonons or spin–orbit coupling", "program": "dft", "known_error": "We have no test on magnets, and in our tests on 54 other crystals with direct gaps over 1.2 eV, it missed the refractive index measured below the gap by 3% on average."}, "notes": ["HSE06 can hold up moments and open a false gap in a compound that is really a metal, as many with one d electron or a mixed valence are.", "The onsets share the error of HSE06's gap. In our tests on 44 magnetic insulators of 3d metals, HSE06 missed the measured gap, mostly an edge of absorption, by 0.7 eV on average, and was usually too wide.", "The remaining notes are on the crystal's structure and ground state.", "r²SCAN binds monovalent Cu in oxides too weakly against divalent Cu and the metal, by about 0.1 eV for each Cu atom in our test against measurement. So it makes Cu₂O unstable against CuO and Cu, though the real one is stable.", "In our tests on oxides, the gap in r²SCAN with a U missed measured ones by 0.5 eV on average, and was about as often too wide as too narrow.", "r²SCAN+U can choose the wrong magnetic order, or give one to a crystal that really has none."], "caution": "Some of these results are doubtful; see the notes after them.", "values": {"refractive_index_at_long_wavelengths": 2.24, "electronic_permittivity": 5.01, "refractive_index_at_589_nm": 2.54, "refractive_index_at_589_nm_by_polarisation": {"at 23° from a": 2.05, "at 5° from b": 2.37, "at 26° from c": 3.1}, "birefringence_at_long_wavelengths": 0.51, "birefringence_at_589_nm": 1.052, "abbe_number": null, "onset_of_direct_absorption_at_1_per_μm_eV": 1.72, "onset_above_band_gap_eV": 0.04, "onset_of_direct_absorption_at_10_per_μm_eV": 1.92, "direct_absorption_at_589_nm_per_μm": 7.7, "efficiency_of_an_ideal_solar_cell_0.5_μm_thick_by_direct_absorption_percent": 27.8}, "structure": {"cell": {"a": 4.776, "b": 5.814, "c": 9.816, "beta": 93.09}, "sites": [["Cu", "1a", -0.0167, 0, 0.0042], ["Co", "1a", 0.2908, 0, 0.5221], ["Co", "1b", 0.4162, 0.5, 0.0946], ["Co", "1b", 0.7743, 0.5, 0.5952], ["P", "1a", 0.4599, 0, 0.2068], ["P", "1a", 0.7765, 0, 0.7066], ["P", "1b", 0.248, 0.5, 0.4058], ["P", "1b", 0.9295, 0.5, 0.9047], ["O", "1a", 0.0871, 0, 0.6886], ["O", "1a", 0.1383, 0, 0.1758], ["O", "1a", 0.5058, 0, 0.3609], ["O", "1a", 0.7258, 0, 0.8598], ["O", "1b", 0.1841, 0.5, 0.2536], ["O", "1b", 0.5686, 0.5, 0.4299], ["O", "1b", 0.6202, 0.5, 0.9228], ["O", "1b", 1.001, 0.5, 0.7544], ["O", "2c", 0.0962, 0.3023, 0.9814], ["O", "2c", 0.1108, 0.2923, 0.478], ["O", "2c", 0.5901, 0.2135, 0.1414], ["O", "2c", 0.6122, 0.2024, 0.6336]], "relaxed_in": "r²SCAN+U (U = 2.3 eV on Co)", "starting_structure": "a calculated one from the Alexandria database"}, "ground_state": {"method": "r²SCAN+U", "program": "dft", "energy_above_hull_meV_per_atom": 82, "magnetic_order": "antiferromagnetic", "kind_of_order_is_decided_in_this_method": false}, "notes_on_the_results": {"notes": ["Every transition is moved up by 1.26 eV, which makes the least direct gap 1.71 eV, as in HSE06. The band gap in HSE06 is 1.68 eV, and without phonons nothing is absorbed between the two.", "The transition across r²SCAN+U's least direct gap is weak: its Kane energy 2|p|²/m is 0.02 eV, as a mean over polarisations. No transition at that point up to 3.0 eV higher has a mean Kane energy of 1 eV.", "Some polarisation reaches 1 per μm at 1.71 eV, and at 1.91 eV all of them do, a spread of 0.20 eV. The first polarisation lies nearly perpendicular to the ac plane and the last at 18° from a, 88° apart.", "Up to 9 eV, the mean ε₂, smoothed, has a peak of 4.6 at 3.5 eV.", "Light of 589 nm lies above the direct gap, so the index there is the real part of a complex one, which we haven't tested and which can change fast with the wavelength. The mean index doesn't rise from 656 nm to 486, where it is 2.84 and 2.39, so it has no Abbe number.", "Sunlight (AM1.5G) offers 23.0 mA/cm² above the band gap of 1.68 eV, of which a film 500 nm thick on a mirror, with no reflection at its front, absorbs 21.8. With only the radiative loss of a perfect absorber with that gap, a film's efficiency would be 27.8%. That is as uncertain as the absorption near the edge.", "The shift exceeds the gap that it corrects, so the strength of the absorption near the edge is uncertain. Where that absorption is strong, the index is uncertain too, even at long wavelengths. In a magnet one shift for all transitions is crude, and those within an ion's own shell, which colour many such crystals, are missing. Its magnetic order, with its orbitals, has less symmetry than the given structure, and so adds to any difference between polarisations. Domains, or warmth, would average that part out.", "The remaining notes are on the crystal's structure and ground state.", "Started from a learned potential's guess instead, DFT relaxes the crystal into another form, with space group Pm and 11.42 Å³ per atom, which is 12 meV per atom lower, and which the energy above the hull doesn't count.", "In its magnetic order, a distortion shifts atoms by up to 0.01 Å, which is averaged out in the structure that is given."]}, "run_times": {"this_property": ["HSE06 single point with band energies (48 atoms, 18 k-points, bands at 7 k-points, spin-polarised): 4.4 min on 32 vCPUs (AMD EPYC).", "r²SCAN+U single point with independent-particle optics, 2 runs (48 atoms, 96 k-points, spin-polarised): 18 min (1 k-point for the optics, 84 empty bands) and 2.8 h (156 empty bands) on 16 vCPUs (AMD EPYC).", "Together these used 52 vCPU-hours."]}}